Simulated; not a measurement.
{"formula": "MgVPd2", "space_group": "P4/mmm", "property": "Bader charges", "method": {"name": "r²SCAN, with Bader's analysis of the density", "program": "our DFT code", "known_error": "In our tests on over 100 crystals, our DFT code's and VASP's mean charges of an element differed by 0.01 e in the median, and by about 0.3 e at most, in perchlorates, where our DFT code's match a calculation with all the electrons."}, "notes": ["A Bader charge is not an oxidation state: in a salt it's usually smaller, and in an alloy it also counts how the atoms share the space.", "Our own script averages the atoms' charges, and gives any maximum of the density on a bond between two like atoms of a non-metal or metalloid to those atoms.", "Electrons between the atoms, as in an electride, count as an atom's unless the density has a maximum there.", "The remaining notes are on the crystal's structure and ground state.", "r²SCAN can give a metal moments that are too large, or that the real one lacks, and can choose the wrong order."], "values": {"mean_charges_e": {"Mg": 1.56, "V": 1.04, "Pd": -1.3}, "mean_basin_volumes_Å3": {"Mg": 5.6, "V": 11.1, "Pd": 22.0}}, "structure": {"cell": {"a": 2.87, "c": 7.357}, "sites": [["Mg", "1a", 0, 0, 0], ["V", "1b", 0, 0, 0.5], ["Pd", "2h", 0.5, 0.5, 0.2535]], "relaxed_in": "r²SCAN", "starting_structure": "a calculated one from the Alexandria database"}, "ground_state": {"method": "r²SCAN", "program": "our DFT code", "energy_above_hull_meV_per_atom": 48, "magnetic_order": "antiferromagnetic"}, "run_times": {"this_property": ["Our DFT code, r²SCAN single point with Bader charges (8 atoms, 720 k-points, spin-polarised): 41 s on 16 vCPUs (Intel Xeon)."]}}